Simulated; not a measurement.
{"material": "Fm-3m Au(111) on Cmcm NbB(001)", "family": "joints between two conductors", "design": {"substrate": "NbB", "film": "Au", "fit": 1}, "method": "One abrupt interface between two stoichiometric slabs in vacuum, at 0 K, with the film strained to the substrate. Indices are on the axes of each space group's standard setting. Each crystal was relaxed beforehand in r²SCAN+rVV10 in VASP. The learned potential PET-MAD ranked its faces and endings, and with D3 chose the arrangement, and but for magnetic metals and some other magnets set the film's thinning and inner displacements and each slab's far face, which DFT holds as they are. r²SCAN+rVV10 in our DFT code (PAW, 480 eV, dipole correction) relaxed up to 6 Å on each side of the interface, and the same atoms of each slab alone, for up to three pairs of endings. The values are those of the pair with the highest work of separation less the cost of its two cuts, which is the potential's less what the bare slabs gain in DFT.", "check_against_measurements": {"summary": "The works were compared with published values for 30 pairs. The 6 pairs of solid elements, whose values rest on estimated surface energies, were 0.27 J/m² off (root mean square), but the 24 of a metal on a carbide, nitride or boride, mostly measured as liquid drops and then raised by 28% (the median by which the solid metals' calculated surface energies exceed their liquids' measured surface tensions), were 1.3 J/m² too high on average, and their differences hardly beat predicting none (1.15 against 1.26 J/m²). The work functions of 41 faces, nearly all of elements, were 0.31 eV off, and 0.11 eV too low on average. Works between other compounds, and the distance, are unchecked. About a fifth of the library was added after this comparison: most of its magnets, ordered alloys and semimetals, every crystal of over 24 atoms, and those with Pr, Nd or a noble gas.", "properties": {"work of separation": {"bar": "missed, with an error in a change of 1.18 J/m², against a bar of 0.45 and 1.44 for predicting no change", "least_change_taken_as_resolved": "1.45 J/m²"}, "contact potential": {"bar": "missed, with an error in a change of 0.41 eV, against a bar of 0.30 and 0.82 for predicting no change", "least_change_taken_as_resolved": "0.45 eV"}}}, "warnings": ["Nothing tests how far the two crystals would react in time, or whether this interface could be grown. Other faces, endings or oxygen contents can give very different values."], "substrate": {"formula": "NbB", "space_group": "Cmcm", "lattice_lengths_A": [3.292, 8.725, 3.164], "face": "(001)", "cells_in_the_ending": 1, "outer_planes_before_relaxing": "NbB, NbB at 1.6 Å", "on_the_relaxed_bare_face": "each element's outermost atom lies at a depth of 0.0 Å for Nb and 0.1 Å for B", "bare_work_function_eV": 3.47}, "film": {"formula": "Au", "space_group": "Fm-3m", "lattice_lengths_A": [4.112, 4.112, 4.112], "face": "(111)", "cells_in_the_ending": 1, "outer_planes_before_relaxing": "Au, Au at 2.4 Å", "note": "The lattice lengths are the unstrained crystal's, and the bare levels the strained film's.", "bare_work_function_eV": 5.21}, "fit": "12 cells of Au(111) on 6 of NbB(001), with [01-1] along [010], in 86.2 Å² and 156 atoms; the film is strained by +0.0% and −1.9% in the plane and +1.3% along its normal", "values": {"work_of_separation_J_per_m2": 2.91, "shortest_distance_across_A": 2.21, "contact_potential_eV": 1.74}, "standard_errors": {}, "definitions": {"work_of_separation_J_per_m2": "The energy to part the interface into two relaxed slabs, with the film still strained.", "shortest_distance_across_A": "The shortest distance between an atom of the substrate and one of the film.", "contact_potential_eV": "The film's work function less the substrate's, on the bare faces that join."}, "search": ["the learned potential PET-MAD, with D3's dispersion, relaxed 32 placings, and has a work of separation of 3.13 J/m² for this one", "NbB ends, before relaxing and in one cell of its face, in NbB, NbB at 1.6 Å"], "other_endings": [], "bonding": "shortest distance across 2.21 Å (Au–B, the film's atom first); contacts within 1.17 times their covalent radii and 0.7 Å of both atoms' shortest: Au–B 7.0 per nm² at 2.21–2.43 Å, Au–Nb 23.2 per nm² at 2.74–3.16 Å", "structure": {"cell_A": [[0.0, 8.725, 0.0], [-9.877, 0.0, 0.0], [0.0, 0.0, 38.4]], "symbols": "Nb B Nb B Nb B Nb B Nb B Nb B Nb B Nb B Nb B Nb B Nb B Nb B Nb B Nb B Nb B Nb B Nb B Nb B Nb B Nb B Nb B Nb B Nb B Nb B Nb B Nb B Nb B Nb B Nb B Nb B Nb B Nb B Nb B Nb B Nb B Nb B Nb B Nb B Nb B Nb B Nb B Nb B Nb B Nb B Nb B Nb B Nb B Nb B Au Au Au Au Au Au Au Au Au Au Au Au Au Au Au Au Au Au Au Au Au Au Au Au Au Au Au Au Au Au Au Au Au Au Au Au Au Au Au Au Au Au Au Au Au Au Au Au Au Au Au Au Au Au Au Au Au Au Au Au", "substrate_atoms": 96, "positions_from_the_learned_potential_A": [[-4.94, 5.56, 7.67], [-4.94, 8.32, 7.75], [-6.58, 7.44, 9.17], [-6.59, 4.9, 9.24], [-4.94, 5.64, 10.79], [-4.94, 8.22, 10.81], [-6.58, 7.46, 12.38], [-6.58, 4.88, 12.38], [-4.94, 5.64, 13.96], [-4.94, 8.22, 13.96], [-6.59, 7.46, 15.55], [-6.59, 4.87, 15.55], [-4.95, 5.66, 17.14], [-4.93, 8.21, 17.09], [-6.53, 7.54, 18.69], [-6.52, 4.83, 18.62], [-3.29, 1.19, 7.67], [-3.29, 3.95, 7.75], [-4.94, 3.08, 9.17], [-4.94, 0.54, 9.24], [-3.29, 1.27, 10.79], [-3.29, 3.86, 10.81], [-4.94, 3.09, 12.38], [-4.94, 0.51, 12.38], [-3.29, 1.28, 13.96], [-3.29, 3.86, 13.96], [-4.94, 3.1, 15.55], [-4.94, 0.52, 15.53], [-3.28, 1.3, 17.14], [-3.3, 3.85, 17.09], [-4.85, 3.12, 18.73], [-4.93, 0.54, 18.52], [-1.65, 5.56, 7.67], [-1.65, 8.32, 7.75], [-3.29, 7.44, 9.17], [-3.29, 4.9, 9.24], [-1.65, 5.64, 10.79], [-1.65, 8.22, 10.81], [-3.29, 7.46, 12.38], [-3.29, 4.88, 12.38], [-1.64, 5.64, 13.97], [-1.64, 8.22, 13.97], [-3.29, 7.47, 15.55], [-3.29, 4.88, 15.53], [-1.63, 5.66, 17.16], [-1.66, 8.18, 17.16], [-3.37, 7.49, 18.73], [-3.3, 4.9, 18.52], [-9.88, 1.19, 7.67], [-9.88, 3.95, 7.75], [-1.65, 3.08, 9.17], [-1.65, 0.54, 9.24], [-0.0, 1.27, 10.79], [-0.0, 3.86, 10.81], [-1.65, 3.09, 12.38], [-1.65, 0.51, 12.38], [-0.0, 1.27, 13.97], [-9.87, 3.86, 13.96], [-1.64, 3.1, 15.55], [-1.64, 0.5, 15.54], [-0.01, 1.28, 17.17], [-9.87, 3.83, 17.13], [-1.71, 3.18, 18.69], [-1.71, 0.47, 18.62], [-8.23, 5.56, 7.67], [-8.23, 8.32, 7.75], [-9.88, 7.44, 9.17], [-0.0, 4.9, 9.24], [-8.23, 5.64, 10.79], [-8.23, 8.22, 10.81], [0.0, 7.46, 12.38], [-0.0, 4.88, 12.38], [-8.23, 5.64, 13.97], [-8.23, 8.22, 13.96], [-9.88, 7.46, 15.56], [-9.87, 4.87, 15.55], [-8.22, 5.64, 17.17], [-8.24, 8.19, 17.13], [-9.87, 7.46, 18.7], [-0.01, 4.82, 18.62], [-6.58, 1.19, 7.67], [-6.58, 3.95, 7.75], [-8.23, 3.08, 9.17], [-8.23, 0.54, 9.24], [-6.58, 1.27, 10.79], [-6.59, 3.86, 10.81], [-8.23, 3.09, 12.38], [-8.23, 0.51, 12.38], [-6.59, 1.28, 13.97], [-6.59, 3.86, 13.97], [-8.23, 3.1, 15.56], [-8.24, 0.51, 15.55], [-6.6, 1.3, 17.16], [-6.57, 3.81, 17.16], [-8.24, 3.09, 18.7], [-8.22, 0.46, 18.61], [-3.6, 3.91, 30.73], [-2.78, 5.36, 28.27], [-1.96, 3.91, 25.86], [-3.66, 3.98, 23.39], [-2.99, 5.26, 20.64], [-8.53, 3.91, 30.73], [-7.72, 5.36, 28.27], [-6.9, 3.91, 25.86], [-8.56, 3.93, 23.42], [-8.08, 5.6, 20.1], [-1.13, 2.45, 30.73], [-0.31, 3.9, 28.27], [-9.37, 2.46, 25.86], [-1.16, 2.43, 23.32], [-0.27, 3.88, 20.99], [-3.6, 1.0, 30.73], [-2.78, 2.45, 28.27], [-1.96, 1.0, 25.86], [-3.65, 1.01, 23.42], [-3.03, 2.54, 21.05], [-6.07, 2.45, 30.73], [-5.25, 3.9, 28.27], [-4.43, 2.46, 25.86], [-6.05, 2.47, 23.46], [-5.8, 4.21, 21.03], [-8.53, 1.0, 30.73], [-7.72, 2.45, 28.27], [-6.9, 1.0, 25.86], [-8.61, 0.97, 23.48], [-7.67, 2.29, 21.24], [-1.13, 8.27, 30.73], [-0.31, 1.0, 28.27], [-9.37, 8.27, 25.86], [-1.15, 8.3, 23.52], [-0.16, 1.24, 20.11], [-3.6, 6.81, 30.73], [-2.78, 8.27, 28.27], [-1.96, 6.82, 25.86], [-3.58, 6.84, 23.36], [-2.47, 8.58, 21.06], [-6.07, 8.27, 30.73], [-5.25, 1.0, 28.27], [-4.43, 8.27, 25.86], [-6.11, 8.32, 23.37], [-5.25, 0.89, 20.64], [-8.53, 6.81, 30.73], [-7.72, 8.27, 28.27], [-6.9, 6.82, 25.86], [-8.55, 6.78, 23.39], [-7.95, 8.24, 21.0], [-1.13, 5.36, 30.73], [-0.31, 6.81, 28.27], [-9.37, 5.36, 25.86], [-1.19, 5.28, 23.5], [-0.57, 6.67, 21.24], [-6.07, 5.36, 30.73], [-5.25, 6.81, 28.27], [-4.43, 5.36, 25.86], [-6.11, 5.44, 23.49], [-5.2, 6.9, 21.05]], "relaxed_positions_A": [[-4.94, 5.56, 7.67], [-4.94, 8.32, 7.75], [-6.58, 7.44, 9.17], [-6.59, 4.9, 9.24], [-4.94, 5.64, 10.79], [-4.94, 8.22, 10.81], [-6.58, 7.46, 12.38], [-6.58, 4.88, 12.38], [-4.94, 5.64, 13.96], [-4.94, 8.23, 13.96], [-6.59, 7.48, 15.55], [-6.59, 4.88, 15.54], [-4.95, 5.67, 17.13], [-4.94, 8.23, 17.09], [-6.53, 7.55, 18.7], [-6.52, 4.82, 18.63], [-3.29, 1.19, 7.67], [-3.29, 3.95, 7.75], [-4.94, 3.08, 9.17], [-4.94, 0.54, 9.24], [-3.29, 1.27, 10.79], [-3.29, 3.86, 10.81], [-4.94, 3.09, 12.38], [-4.94, 0.51, 12.38], [-3.29, 1.28, 13.96], [-3.29, 3.87, 13.96], [-4.94, 3.12, 15.56], [-4.94, 0.53, 15.53], [-3.28, 1.31, 17.13], [-3.29, 3.86, 17.1], [-4.86, 3.15, 18.75], [-4.94, 0.56, 18.53], [-1.65, 5.56, 7.67], [-1.65, 8.32, 7.75], [-3.29, 7.44, 9.17], [-3.29, 4.9, 9.24], [-1.65, 5.64, 10.79], [-1.65, 8.22, 10.81], [-3.29, 7.46, 12.38], [-3.29, 4.88, 12.38], [-1.64, 5.64, 13.96], [-1.65, 8.23, 13.96], [-3.29, 7.48, 15.56], [-3.29, 4.89, 15.53], [-1.63, 5.66, 17.14], [-1.66, 8.18, 17.16], [-3.37, 7.52, 18.76], [-3.3, 4.92, 18.54], [-9.88, 1.19, 7.67], [-9.88, 3.95, 7.75], [-1.65, 3.08, 9.17], [-1.65, 0.54, 9.24], [-0.0, 1.27, 10.79], [-0.0, 3.86, 10.81], [-1.65, 3.09, 12.38], [-1.65, 0.51, 12.38], [-0.0, 1.28, 13.96], [-9.88, 3.86, 13.96], [-1.64, 3.11, 15.55], [-1.64, 0.52, 15.54], [-0.02, 1.28, 17.15], [-9.88, 3.82, 17.13], [-1.7, 3.19, 18.71], [-1.71, 0.46, 18.63], [-8.23, 5.56, 7.67], [-8.23, 8.32, 7.75], [-9.88, 7.44, 9.17], [-0.0, 4.9, 9.24], [-8.23, 5.64, 10.79], [-8.23, 8.22, 10.81], [0.0, 7.46, 12.38], [0.0, 4.88, 12.38], [-8.23, 5.64, 13.96], [-8.23, 8.22, 13.96], [-9.88, 7.47, 15.55], [-9.87, 4.88, 15.54], [-8.22, 5.64, 17.15], [-8.24, 8.18, 17.12], [-9.88, 7.45, 18.7], [-0.01, 4.82, 18.61], [-6.58, 1.19, 7.67], [-6.58, 3.95, 7.75], [-8.23, 3.08, 9.17], [-8.23, 0.54, 9.24], [-6.58, 1.27, 10.79], [-6.59, 3.86, 10.81], [-8.23, 3.09, 12.38], [-8.23, 0.51, 12.38], [-6.59, 1.28, 13.96], [-6.58, 3.86, 13.96], [-8.23, 3.11, 15.55], [-8.24, 0.51, 15.54], [-6.6, 1.3, 17.13], [-6.57, 3.81, 17.16], [-8.23, 3.08, 18.69], [-8.22, 0.45, 18.61], [-3.58, 3.89, 30.73], [-2.76, 5.34, 28.27], [-1.94, 3.9, 25.86], [-3.67, 3.98, 23.44], [-2.97, 5.31, 20.7], [-8.51, 3.89, 30.73], [-7.7, 5.34, 28.27], [-6.88, 3.9, 25.86], [-8.53, 3.92, 23.46], [-8.11, 5.6, 20.08], [-1.11, 2.44, 30.73], [-0.29, 3.89, 28.27], [-9.35, 2.44, 25.86], [-1.16, 2.41, 23.35], [-0.27, 3.86, 21.06], [-3.58, 0.98, 30.73], [-2.76, 2.44, 28.27], [-1.94, 0.99, 25.86], [-3.64, 0.98, 23.45], [-3.04, 2.59, 21.12], [-6.04, 2.44, 30.73], [-5.23, 3.89, 28.27], [-4.41, 2.44, 25.86], [-6.03, 2.46, 23.47], [-5.84, 4.25, 21.06], [-8.51, 0.98, 30.73], [-7.7, 2.44, 28.27], [-6.88, 0.99, 25.86], [-8.61, 0.97, 23.52], [-7.67, 2.27, 21.27], [-1.11, 8.25, 30.73], [-0.29, 0.98, 28.27], [-9.35, 8.26, 25.86], [-1.14, 8.28, 23.55], [-0.1, 1.23, 20.08], [-3.58, 6.8, 30.73], [-2.76, 8.25, 28.27], [-1.94, 6.8, 25.86], [-3.55, 6.83, 23.37], [-2.4, 8.64, 21.06], [-6.04, 8.25, 30.73], [-5.23, 0.98, 28.27], [-4.41, 8.26, 25.86], [-6.12, 8.33, 23.4], [-5.23, 0.91, 20.69], [-8.51, 6.8, 30.73], [-7.7, 8.25, 28.27], [-6.88, 6.8, 25.86], [-8.55, 6.77, 23.43], [-7.93, 8.22, 21.06], [-1.11, 5.35, 30.73], [-0.29, 6.8, 28.27], [-9.35, 5.35, 25.86], [-1.19, 5.25, 23.52], [-0.53, 6.67, 21.28], [-6.04, 5.35, 30.73], [-5.23, 6.8, 28.27], [-4.41, 5.35, 25.86], [-6.1, 5.43, 23.53], [-5.22, 6.92, 21.12]], "largest_force_eV_per_A": 0.028}, "run_times": ["structure search with the learned potential PET-MAD and D3 (156 atoms): 225 s on 16 vCPUs (AMD EPYC).", "r²SCAN+rVV10 relaxation of a slab in our DFT code, 3 runs (60 to 156 atoms): 102 to 292 s each on 16 vCPUs (AMD EPYC).", "r²SCAN+rVV10 single point of a slab in our DFT code, 3 runs (60 to 156 atoms): 28 to 484 s each on 16 vCPUs (AMD EPYC)."]}